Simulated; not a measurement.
{"formula": "CaMg3Au4", "space_group": "P4/mmm", "property": "Mössbauer parameters", "of": {"nucleus": "197Au"}, "method": {"name": "r²SCAN", "program": "dft", "known_error": "Those of linear gold(I) were 11 to 38% too small, and those of square-planar gold(III) up to 1.9 mm/s off, most of all where the measured one is near zero."}, "notes": ["Spin–orbit coupling is left out, which can move the gradients at and beside Au. In our tests it moved some heavy elements' by next to nothing, and Bi's in Bi₂Se₃ by over half.", "The line was fitted to shifts from −1.47 to +2.45 mm/s, so one outside that range may be further off."], "structure": {"cell": {"a": 4.753, "c": 6.765}, "sites": [["Ca", "1a", 0, 0, 0], ["Mg", "1b", 0, 0, 0.5], ["Mg", "1c", 0.5, 0.5, 0], ["Mg", "1d", 0.5, 0.5, 0.5], ["Au", "4i", 0, 0.5, 0.2721]], "relaxed_in": "r²SCAN", "starting_structure": "a calculated one from the Alexandria database"}, "values": {"sites": {"Au": {"isomer_shift_mm_per_s": null, "quadrupole_splitting_mm_per_s": 0.52, "Vzz_1e21_V_per_m2": 4.87, "asymmetry": 0.21, "Vzz_axis": "at right angles to c"}}}, "ground_state": {"method": "r²SCAN", "program": "dft", "energy_above_hull_meV_per_atom": 38, "magnetic_order": "none"}, "notes_on_the_results": {"notes": ["The parameters are for atoms at rest. Velocities are for the γ ray of 77.3 keV. The splitting has the sign of eQVzz, for the ground level's tabulated quadrupole moment Q of +547 mb (Stone, IAEA, INDC(NDS)-0833, 2021).", "At Au the isomer shift comes out as +5.09 mm/s.", "By Löwdin's projections in the DFT code, Au's d orbitals hold 9.79 electrons, and dxy + dx²−y² − (dxz + dyz)/2 − dz² is +0.01, with z along the axis of Vzz. These counts move charge from anions to cations, so they compare only between sites with like neighbours, and to about 0.03 electron. A positive imbalance makes Vzz more positive, but uneven p orbitals, which aren't counted, often outweigh it.", "The isomer shift is against a source in Pt, from the density at the nucleus by a straight line that is fitted to the measured shifts of 12 sites. It misses those by nearly a fifth of their range, so the shift isn't given as a value."]}, "run_times": {"this_property": ["r²SCAN single point with electric field gradients (8 atoms, 2,592 k-points): 84 s on 4 vCPUs (Intel Xeon).", "r²SCAN single point with electric field gradients on a coarser k-mesh as a check (8 atoms, 1,210 k-points): 55 s on 4 vCPUs (Intel Xeon).", "r²SCAN single point (8 atoms, 576 k-points): 24 s on 4 vCPUs (AMD EPYC).", "Together these used 11 vCPU-minutes."]}}